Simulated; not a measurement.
{"formula": "Na2ZnHf2Se6", "space_group": "C2/m", "property": "orbital make-up of the electronic states", "method": {"name": "r²SCAN+rVV10, with Löwdin's projections of the states", "program": "our DFT code", "known_error": "In our tests on 61 crystals, our DFT code and VASP agreed within 0.05 eV on a centre and 1 point on a share nine times in ten, but another choice of orbitals often changes a share by 10 to 60% of itself, and typically moves a centre by 0.1 eV, or by 0.3 for an early metal's d and 0.7 for a metal's p."}, "notes": ["Our DFT code projects the states on free atoms' orbitals, made orthogonal by Löwdin's method, and our own script averages over energy, so counts and shares are approximate.", "A shell's centre is the mean energy of the middle 80% of its filled states, over all its element's atoms, and its marks are the means around their 10% and 90% points. Its count includes its share of the bonds, so a formally empty shell has one too.", "In our tests against measurement (in arXiv:1505.05245 and arXiv:2007.11150), r²SCAN put the d states of Zn and Cd 1.6 to 3.2 eV too high.", "Energies are from the valence-band top, and states are counted down to −17 eV. A shell may have gaps between its marks, so its centre is a mean and needn't be a level. Weight in a distant band can pull a mark far out, and the centre too.", "The shares of the highest filled and the lowest empty state are means over any states that are degenerate with them. Those within 0.3 eV can differ, since a flatter band nearby can outweigh that state.", "The rest of the states lies in shells that aren't named, such as most elements' outer s, or in no orbital, as between the atoms. Most metals' empty p shells aren't projected on, so their neighbours' counts and shares take in part of that weight.", "These states are calculated without spin–orbit coupling, which would split Hf 5d and Se 4p.", "The remaining notes are on the crystal's structure and ground state.", "The gap in r²SCAN+rVV10 is typically 20 to 30% too narrow, by our tests.", "With spin–orbit coupling a gap in r²SCAN+rVV10 is usually too narrow, so it needn't be nearer the real one than the gap without."], "values": {"filled_shells": {"Zn 3d": {"electrons_per_atom": 10.0, "centre_eV": -6.46, "lower_mark_eV": -6.5, "upper_mark_eV": -6.3}, "Hf 5d": {"electrons_per_atom": 2.6, "centre_eV": null, "lower_mark_eV": null, "upper_mark_eV": -1.4}, "Se 4p": {"electrons_per_atom": 4.8, "centre_eV": -2.27, "lower_mark_eV": -4.1, "upper_mark_eV": -0.6}}, "shares_within_0.3_eV_of_the_valence_band_top_percent": {"Se 4p": 95, "Hf 5d": 2, "Zn 3d": 1, "the rest": 2}, "shares_within_0.3_eV_of_the_conduction_band_bottom_percent": {"Hf 5d": 66, "Se 4p": 11, "the rest": 23}, "shares_of_the_highest_filled_state_percent": {"Se 4p": 98, "the rest": 2}, "shares_of_the_lowest_empty_state_percent": {"Hf 5d": 66, "Se 4p": 7, "the rest": 27}}, "structure": {"cell": {"a": 6.58, "b": 11.554, "c": 7.278, "beta": 107.59}, "sites": [["Na", "4g", 0, 0.1636, 0], ["Zn", "2c", 0, 0, 0.5], ["Hf", "4h", 0, 0.3315, 0.5], ["Se", "4i", 0.2586, 0, 0.2874], ["Se", "8j", 0.2435, 0.1685, 0.7205]], "relaxed_in": "r²SCAN+rVV10", "starting_structure": "a calculated one from the Alexandria database"}, "ground_state": {"method": "r²SCAN+rVV10", "program": "our DFT code", "energy_above_hull_meV_per_atom": 64, "magnetic_order": "none"}, "notes_on_the_results": {"notes": ["Part of Hf 5d lies far down, among the s bands, which pull its lower mark down to −10.8 eV, and can pull its centre too, which comes out at −3.46 eV, so neither is given as a value."]}, "run_times": {"this_property": ["Our DFT code, r²SCAN+rVV10 single point with density of states (11 atoms, 100 k-points, 800-point k-mesh for the density of states): 2.5 min on 16 vCPUs (Intel Xeon)."]}}